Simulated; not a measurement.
{"formula": "Rb2Cd(SeO3)2", "space_group": "R-3m", "property": "point defect", "of": {"defect": "Cd on Rb's site"}, "method": {"name": "HSE06 supercell at one k-point, with the atoms held where r²SCAN left them after a search in PBEsol, and corrected for its size", "program": "VASP 6.6.1, with our DFT code for the band gap and the permittivities, and pydefect 0.10.1 for the correction"}, "notes": ["Charges from +1 to −1 were calculated, in a supercell of 66 atoms whose images lie 11.0 Å apart. There, at one mean-value k-point, away from Γ, VASP relaxed twelve defect structures with PBEsol, and then, with r²SCAN, the best at each charge that the defect held. A relaxation stops, often at its first step in the second functional, once it is predicted to gain under 4 meV more in the first or 8 meV in the second, and that gain is counted. One that runs out of steps may have up to 50 meV left. The size correction (after Kumagai and Oba) uses a static permittivity of 5.0 to 9.0 by axis.", "Only the nearest neighbours are listed, so longer bonds may be left out.", "The remaining notes are on the crystal's structure and ground state.", "The gap in r²SCAN is typically 20 to 30% too narrow, by our tests."], "caution": "Some of these results are doubtful; see the notes after them.", "values": {"host_band_gap_eV": 5.45, "stable_charges": [1, 0, -1], "transition_levels": [{"charges": "+1/0", "above_valence_band_eV": 2.98, "below_conduction_band_eV": 2.46}, {"charges": "0/-1", "above_valence_band_eV": 3.36, "below_conduction_band_eV": 2.08}]}, "structure": {"cell": {"a": 5.756, "c": 19.718}, "sites": [["Rb", "6c", 0, 0, 0.1968], ["Cd", "3a", 0, 0, 0], ["Se", "6c", 0, 0, 0.3732], ["O", "18h", 0.1546, 0.8454, 0.5903]], "relaxed_in": "r²SCAN", "starting_structure": "a measured one from the Crystallography Open Database"}, "ground_state": {"method": "r²SCAN", "program": "our DFT code", "energy_above_hull_meV_per_atom": 0, "magnetic_order": "none"}, "notes_on_the_results": {"notes": ["VASP then ran HSE06 on three of the defect's structures and on the perfect cell, with the atoms held. Those are the states that were stable in r²SCAN or might become so, and the hybrid hasn't tested any other charge. The valence-band top is the perfect cell's highest level, moved by r²SCAN's step from its k-point to the true top, and the gap of 5.4 eV is HSE06's by our DFT code.", "As the Fermi level rises through the gap, the defect's charge goes from +1 to 0, then −1. (+1/0) lies 2.98 eV above the valence-band top and 2.46 eV below the conduction-band bottom. (0/−1) lies 3.36 eV above the valence-band top and 2.08 eV below the conduction-band bottom.", "Counting from the valence-band top, the study from r²SCAN's energies, in the same gap, has (+1/0) at 2.91 eV; (0/−1) at 3.38 eV.", "At a charge of +1, it has 5 O at 2.23 to 3.07 Å, 2 Rb at 3.21 to 3.69 Å and 1 Se at 3.51 Å, where Rb had 9 O at 2.97 to 3.12 Å, 1 Se at 3.48 Å and 3 Rb at 3.53 Å (of which 1 Rb is now 4.19 Å away and 4 O are now 3.63 to 4.26 Å away), and lies 1.0 Å off the site. At a charge of 0, with one unpaired electron and 63% of the atoms' spin on one Cd, it has 4 O at 2.50 to 2.73 Å, 2 Rb at 3.31 to 3.47 Å and 1 Se at 3.35 Å, where Rb had 9 O at 2.97 to 3.12 Å, 1 Se at 3.48 Å and 3 Rb at 3.53 Å (of which 1 Rb is now 3.78 Å away and 5 O are now 3.25 to 3.74 Å away), and lies 0.7 Å off the site. At a charge of −1, it has 9 O at 3.16 to 3.22 Å, 3 Se at 3.36 to 3.85 Å and 3 Rb at 3.38 Å, where Rb had 9 O at 2.97 to 3.12 Å, 3 Se at 3.48 to 3.83 Å and 3 Rb at 3.53 Å.", "HSE06 often makes so wide a gap too narrow, by a few tenths of an eV or, in the widest, by over 2 eV, so levels may lie further from one edge or both than is given, and one just inside the true gap may be missed."], "on_the_method": {"known_error": "This sort of defect wasn't checked systematically, but donors' levels deeper than 0.1 eV were 0.3 eV from measured ones on average, and anion vacancies' 0.5 eV."}}, "run_times": {"this_property": ["Our DFT code, r²SCAN single point (11 atoms, 4×4×4 k-mesh): 9 s on 4 vCPUs (Intel Xeon).", "Our DFT code, HSE06 single point with band energies (11 atoms, 36 k-points, bands at 3 k-points): 24 s on 16 vCPUs (Intel Xeon).", "Our DFT code, r²SCAN single point with band energies (11 atoms, 108 k-points, bands at 4 k-points): 11 s on 4 vCPUs (Intel Xeon).", "Our DFT code, r²SCAN DFPT Γ-point phonons, permittivity and Born charges with their ground state (11 atoms, 4×4×4 k-mesh, further k-points of its own for the field's response): 36 s on 16 vCPUs (Intel Xeon).", "pydefect, finite-size charge corrections, 13 runs: 2 to 3 s each on 4 vCPUs, summing to 32 s.", "Its runs, timed or not, include those on the perfect crystal, and the semilocal search for the defect's structures."]}}